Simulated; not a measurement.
{"formula": "Ti3ZnC", "space_group": "Pm-3m", "property": "phonon-limited electrical resistivity", "method": {"name": "Harmonic phonons and their coupling to the electrons by linear response in r²SCAN, without spin–orbit coupling, and then the Boltzmann equation, whose result our own script scales to the converged plasma energy", "program": "dft", "known_error": "In our tests it gave 0.35 to 1.6 times the measured resistivities of 37 compounds, and typically 0.85 times."}, "notes": ["The mesh of phonons stands for a supercell 12 Å wide. The electrons' smearing of 0.4 eV, with which the phonons were calculated, can hide a weak charge-density wave. For the sums over the Fermi surface, the phonons and their coupling were interpolated onto a much denser mesh.", "The wire is a square one along an edge of the cubic cell, whose walls scatter every electron diffusely. Wires in other directions may differ: in our two tests on cubic metals, they gave up to 7% more in NiAl, and about twice as much in ReO₃.", "In our tests on 20 superconductors, λ in r²SCAN was typically 1.5 times the value inferred from experiment."], "caution": "Some of these results are doubtful; see the notes after them.", "values": {"resistivity_300K_microohm_cm": 32, "resistivity_rise_300K_percent_per_K": 0.4, "resistivity_77K_microohm_cm": 3.4, "resistivity_of_8nm_wire_along_best_of_three_axes_300K_microohm_cm": 48, "current_weighted_mean_free_path_300K_nm": 4.5, "drude_lifetime_300K_fs": 13, "electronic_thermal_conductivity_by_wiedemann_franz_300K_W_per_m_K": 23, "plasma_energy_eV": 3.5, "root_mean_square_fermi_speed_1e6_m_per_s": 0.34, "states_of_both_spins_at_fermi_level_per_eV_per_atom": 0.58, "electron_phonon_coupling_lambda": 0.31, "transport_electron_phonon_coupling": 0.36, "phonon_energy_below_which_half_of_the_transport_coupling_lies_meV": 26, "phonon_energy_below_which_half_of_the_resistivity_at_77K_lies_meV": 18}, "structure": {"cell": {"a": 4.149}, "sites": [["Ti", "3c", 0, 0.5, 0.5], ["Zn", "1a", 0, 0, 0], ["C", "1b", 0.5, 0.5, 0.5]], "relaxed_in": "r²SCAN", "starting_structure": "a calculated one from the Alexandria database"}, "ground_state": {"method": "r²SCAN", "program": "dft", "energy_above_hull_meV_per_atom": 7, "magnetic_order": "none"}, "notes_on_the_results": {"notes": ["In μΩ cm, the resistivity is 1207 times the transport coupling, λ_tr, over the square of the plasma energy in eV, times 0.89 for how fully 300 K excites the phonons, and times 0.99 for the rest: the current favours the states that scatter least, and the bands change within kT of the Fermi level. The rise with temperature and the value at 77 K are by Ziman's formula, which at 77 K lay 10 to 80% above the full Boltzmann equation in our tests.", "The mean free path isn't scaled to the converged plasma energy, and its convergence with the mesh for the Fermi surface wasn't checked. With an eighth of the points on the mesh for the Fermi surface, the resistivity comes out within 1%, and the wire's differs by 1%. The full mesh's density of states is within 3% of the converged one. The phonons' own mesh wasn't refined. The phonons were calculated directly at none of the wavevectors that would double the primitive cell, so an instability there could be missed.", "The remaining notes are on the crystal's structure and ground state.", "The crystal lies 7 meV per atom above another structure of this formula, one built by analogy with a form of Ti₃NiC, in space group Cmcm."]}, "run_times": {"this_property": ["r²SCAN single point, 2 runs (5 atoms): 4 s (128 k-points) and 6 s (1,372 k-points) on 4 vCPUs (Intel Xeon).", "r²SCAN relaxation (5 atoms, 9×9×9 k-mesh, 4 steps): 8 s on 4 vCPUs (Intel Xeon).", "r²SCAN DFPT electron–phonon coupling with its ground state, Boltzmann resistivity and Eliashberg equations (5 atoms, 9×9×9 k-mesh, 3×3×3 q-mesh, 24×24×24 fine k- and q-mesh): 4.1 min on 16 vCPUs (Intel Xeon).", "Together these used 67 vCPU-minutes."]}}